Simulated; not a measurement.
{"formula": "SrHgF4", "space_group": "P4/mmm", "property": "band gap", "method": {"name": "HSE06, without phonons or spin–orbit coupling, but for the values that name the coupling", "program": "dft"}, "notes": ["The change that spin–orbit coupling makes to the gap is from HSE06 made self-consistent with it."], "values": {"band_gap_eV": 4.3, "gap_type": "indirect", "valence_top_at": "A", "conduction_bottom_at": "Γ", "least_direct_gap_eV": 4.37, "least_direct_gap_at": "Γ", "band_gap_with_spin_orbit_eV": 4.14, "gap_type_with_spin_orbit": "direct, or nearly so", "least_direct_gap_with_spin_orbit_eV": 4.14}, "structure": {"cell": {"a": 4.013, "c": 5.659}, "sites": [["Sr", "1a", 0, 0, 0], ["Hg", "1d", 0.5, 0.5, 0.5], ["F", "4i", 0, 0.5, 0.2576]], "relaxed_in": "r²SCAN", "starting_structure": "a calculated one from the Alexandria database"}, "ground_state": {"method": "r²SCAN", "program": "dft", "energy_above_hull_meV_per_atom": 11, "band_gap_eV": 2.95, "band_gap_with_spin_orbit_eV": 2.77, "magnetic_order": "none"}, "notes_on_the_results": {"on_the_method": {"known_error": "In our tests on ten ionic halides to which it gave 4 to 6 eV, HSE06 was 1.1 to 2.6 eV narrower than the measured band gap."}}, "run_times": {"this_property": ["HSE06 single point with band energies (6 atoms, 108 k-points, bands at 4 k-points): 10 s on 16 vCPUs (Intel Xeon).", "HSE06 single point (6 atoms, 32 k-points): 3 s on 16 vCPUs (AMD EPYC).", "HSE06+SOC single point (6 atoms, 32 k-points): 7 s on 16 vCPUs (AMD EPYC).", "Together these used 5.3 vCPU-minutes."]}}